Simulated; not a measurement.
{"formula": "SrPbO3", "space_group": "Pnma", "property": "surface energy and band edges", "of": {"face": "(1 0 0)", "termination": "2 O, with SrO at 0.97 Å beneath it as cut"}, "method": {"name": "r²SCAN on a slab, with HSE06 for the band edges that are marked so", "program": "dft", "known_error": "In our tests on ten faces, ionisation energies were on average 0.4 eV off in HSE06 and 0.8 in r²SCAN, and up to 1.1 and 1.7 too low (MgO), and seven faces' affinities 0.3 and 0.4 eV off on average, and up to 0.9 and 1.2; the surface energy is untested."}, "notes": ["The band edges are the crystal's own, and leave out the face's states in the gap.", "The cut breaks 12.2 Sr–O (2.58 to 2.79 Å) and 8.1 Pb–O (2.18 Å) bonds per nm², for the two new faces together.", "The slab is bare and stoichiometric. A learned potential (PET-OMat) chose its cut and starting positions, from which r²SCAN relaxed it, with its middle held. A reconstruction may have been missed."], "caution": "The crystal's structure or ground state is in some doubt; see the notes after the results.", "values": {"surface_energy_J_per_m2": 1.04, "ionisation_energy_eV": 6.66, "electron_affinity_eV": 5.66, "ionisation_energy_hse06_eV": 7.15, "electron_affinity_hse06_eV": 5.77, "gap_at_face_eV": 0.66, "filled_surface_states_above_valence_top_eV": 0.34, "tensile_surface_stress_averaged_over_directions_N_per_m": 0.3, "outer_atoms_move_out_from_slab_middle_A": {"O": -0.24}}, "structure": {"cell": {"a": 6.013, "b": 8.355, "c": 5.876}, "sites": [["Sr", "4c", 0.0491, 0.25, 0.4875], ["Pb", "4a", 0, 0, 0], ["O", "4c", 0.4639, 0.25, 0.597], ["O", "8d", 0.2045, 0.5511, 0.7016]], "relaxed_in": "r²SCAN", "starting_structure": "a measured one from the Crystallography Open Database", "slab": {"atoms": 60, "thickness_A": 18.0, "surface_cell": {"a": 5.88, "b": 8.36, "gamma": 90.0}}}, "ground_state": {"method": "r²SCAN", "program": "dft", "energy_above_hull_meV_per_atom": 0, "magnetic_order": "none"}, "notes_on_the_results": {"notes": ["The values leave out spin–orbit coupling, which takes the crystal's gap from 1.00 to 0.98 eV, and can move both band edges.", "The remaining notes are on the crystal's structure and ground state.", "Learned potentials relaxed some other structures of this formula and put them higher, and DFT didn't calculate them, so one may still be lower.", "At its size, the gap in r²SCAN is typically 20 to 40% too narrow, by our tests, and can be under half the real one."]}, "run_times": {"this_property": ["The learned potential PET-OMat, first guess at the structure, which DFT may not use (20 atoms): 16 s on 4 vCPUs (AMD EPYC).", "The learned potential PET-OMat, screening and relaxations of candidate slabs, 3 runs (at most 128 atoms): from 1.7 min (1 face) to 13 min (13 faces) on 16 vCPUs (AMD EPYC), summing to 17 min.", "r²SCAN relaxation in a fixed cell, 8 runs (cell with vacuum): from 13 s (40 atoms, 6 k-points, 6 steps) to 4.7 min (120 atoms, 24 k-points, 6 steps) on 16 vCPUs, summing to 10 min.", "r²SCAN relaxation in a fixed cell (40 atoms, 9 k-points, cell with vacuum, 6 steps): 4 s on one H100 GPU.", "r²SCAN single point, 12 runs: from 12 s (20 atoms, 48 k-points) to 2.6 min (40 atoms, 20 k-points, cell with vacuum) on 4 vCPUs, summing to 11 min.", "r²SCAN single point, 10 runs: from 33 s (60 atoms, 25 k-points, cell with vacuum) to 5.1 min (120 atoms, 45 k-points, cell with vacuum) on 16 vCPUs (AMD EPYC), summing to 16 min.", "r²SCAN single point with band energies, 4 runs (cell with vacuum): from 66 s (60 atoms, 20 k-points, bands at 16 k-points) to 6.4 min (120 atoms, 45 k-points, bands at 14 k-points) on 16 vCPUs (AMD EPYC), summing to 10 min.", "r²SCAN single point with band energies, 2 runs (20 atoms, bands at 1 k-point): 9 s (24 k-points) and 13 s (64 k-points) on 4 vCPUs (Intel Xeon).", "HSE06 single point with band energies (20 atoms, 64 k-points, bands at 2 k-points): 32 s on 16 vCPUs (AMD EPYC).", "HSE06 single point, 4 runs (cell with vacuum): from 55 s (40 atoms, 9 k-points) to 10 min (80 atoms, 8 k-points) on 16 vCPUs, summing to 14 min.", "Together these used 19 vCPU-hours and 4 s of an H100.", "These runs were for 4 cuts of its faces together."]}}